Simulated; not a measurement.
{"formula": "Sc4Zn3In", "space_group": "R-3m", "property": "plasma frequency and Fermi velocity", "method": {"name": "r²SCAN", "program": "The DFT code and BoltzTraP2 26.3.1", "known_error": "In our tests on 28 metals, its plasma frequencies missed the measured ones by 13% in the median and were mostly too high, most of all in the magnets Fe and FeSn, at 1.7 and 2.6 times the measured."}, "notes": ["BoltzTraP2 interpolated the bands from 396 irreducible k-points. The sums over the Fermi surface are at 300 K, without spin–orbit coupling. The plasma frequency is Drude's, unscreened. All electrons are taken to have one mean free path λ, which isn't calculated. Correlations that make electrons heavier are left out."], "values": {"plasma_frequency_eV": 3.44, "rms_fermi_velocity_1e5_m_per_s": 3.33, "resistivity_times_mean_free_path_1e-16_ohm_m2": 15.2, "lowest_plasma_frequency_eV": 3.29, "highest_plasma_frequency_eV": 3.52, "resistivity_times_mean_free_path_along_best_axis_1e-16_ohm_m2": 14.7, "resistivity_times_mean_free_path_along_worst_axis_1e-16_ohm_m2": 16.1}, "structure": {"cell": {"a": 4.791, "c": 23.503}, "sites": [["Sc", "6c", 0, 0, 0.12], ["Sc", "6c", 0, 0, 0.3704], ["Zn", "3a", 0, 0, 0], ["Zn", "6c", 0, 0, 0.2496], ["In", "3b", 0, 0, 0.5]], "relaxed_in": "r²SCAN", "starting_structure": "a calculated one from the Alexandria database"}, "ground_state": {"method": "r²SCAN", "program": "dft", "energy_above_hull_meV_per_atom": 9, "magnetic_order": "none"}, "notes_on_the_results": {"notes": ["The plasma frequency is 3.52 eV in the ab plane and 3.29 along c, with a root mean square of 3.44. On their own k-mesh, these sums have 0.80 states per eV and atom at the Fermi level.", "The resistivity times λ is 14.7 × 10⁻¹⁶ Ω m² in the ab plane and 16.1 along c, with a harmonic mean of 15.2."]}, "run_times": {"this_property": ["r²SCAN single point with band energies, 2 runs (8 atoms, 256 k-points): 10 s (bands at 58 k-points) and 18 s (bands at 144 k-points) on 4 vCPUs (AMD EPYC).", "r²SCAN single point with band energies, 3 runs (8 atoms, 256 k-points): from 10 s (bands at 320 k-points) to 15 s (bands at 396 k-points) on 16 vCPUs (AMD EPYC), summing to 36 s.", "BoltzTraP2, band interpolation and Boltzmann transport, 3 runs (8 atoms, 5 bands): from 4 s (58 irreducible k-points) to 4 s (396 irreducible k-points) on 4 vCPUs (Intel Xeon), summing to 12 s.", "Together these used 12 vCPU-minutes."]}}